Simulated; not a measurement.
{"formula": "Mg2Pb", "space_group": "Fm-3m", "property": "relaxed structure and ground state", "method": {"name": "MS2", "program": "VASP 6.6.1", "in_general": "The crystal is relaxed with density functional theory in VASP, a plane-wave PAW code, using MS2, a meta-GGA functional, with spin. DFT starts from a learned potential's guess (PET-MAD or PET-OMat) where that lies near the starting structure, and from the starting structure too where the guess goes far. A few collinear magnetic orders are tried wherever a moment survives, and the relaxation keeps the starting symmetry unless such an order lowers it. All this is at 0 K, for perfectly ordered crystals, without zero-point energy, spin–orbit coupling, a Hubbard U or long-range dispersion forces. VASP gives the energies, forces and stresses, and our own optimiser moves the atoms and the cell, with the stress corrected for the finite cutoff. In our tests, runs on one structure settled in states up to 0.17 eV per atom apart, and volumes were up to 8% too small."}, "values": {"volume_Å3_per_atom": 26.63, "density_g_per_cm3": 5.32, "formation_energy_eV_per_atom": -0.076, "band_gap_eV": 0.0, "magnetic_order": "none"}, "structure": {"cell": {"a": 6.837}, "sites": [["Mg", "8c", 0.25, 0.25, 0.25], ["Pb", "4a", 0, 0, 0]], "relaxed_in": "MS2", "starting_structure": "a measured one from the Crystallography Open Database", "before_relaxation": {"space_group": "Fm-3m", "cell": {"a": 6.815}, "sites": [["Mg", "8c", 0.25, 0.25, 0.25], ["Pb", "4a", 0, 0, 0]]}}, "measured": ["Measured at an unlisted temperature: a = 6.815 Å (Fässler and Kronseder, Zeitschrift für Kristallographie - New Crystal Structures 214, 438, 1999; COD 8101623). The relaxed volume is 1.0% larger."], "notes_on_the_results": {"notes": ["Relaxed Mg₂Pb: space group Fm-3m, 3 atoms in the primitive cell, 26.63 Å³ per atom, 5.32 g/cm³", "Neighbours: Mg has 4 Pb at 2.96 Å and 6 Mg at 3.42 Å. Pb has 8 Mg at 2.96 Å [cube].", "Formation energy: −0.076 eV per atom, from hcp Mg (space group P6_3/mmc) and fcc Pb (space group Fm-3m).", "Magnetism: no moments survive from a start with parallel spins.", "Band gap (MS2): none, as the valence and conduction bands overlap, by at least 0.11 eV. The density of states at the Fermi level, averaged over about 0.1 eV, is 0.09 per eV per atom."]}, "run_times": {"this_calculation": ["VASP, MS2 single point (3 atoms, 4×4×4 k-mesh, spin-polarised, light settings): 28 s on 4 vCPUs (AMD EPYC).", "The learned potential PET-OMat, finite-difference Hessian to precondition DFT's relaxation, 2 runs (3 atoms): 8 to 9 s each on 4 vCPUs (AMD EPYC).", "VASP, MS2 relaxation, 2 runs (3 atoms, 3 steps): 60 s (6×6×6 k-mesh) and 2.5 min (11×11×11 k-mesh) on 4 vCPUs (AMD EPYC).", "VASP, MS2 single point with band energies (3 atoms, 8×8×8 k-mesh, bands at 260 k-points): 4.5 min on 4 vCPUs (AMD EPYC).", "Together these used 35 vCPU-minutes."]}}